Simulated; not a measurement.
{"formula": "Mn2VSi", "space_group": "Fm-3m", "property": "orbital make-up of the electronic states", "method": {"name": "r²SCAN, with Löwdin's projections of the states", "program": "our DFT code", "known_error": "In our tests on 61 crystals, our DFT code and VASP agreed within 0.05 eV on a centre and 1 point on a share nine times in ten, but another choice of orbitals often changes a share by 10 to 60% of itself, and typically moves a centre by 0.1 eV, or by 0.3 for an early metal's d and 0.7 for a metal's p."}, "notes": ["Our DFT code projects the states on free atoms' orbitals, made orthogonal by Löwdin's method, and our own script averages over energy, so counts and shares are approximate.", "A shell's centre is the mean energy of the middle 80% of its filled states, over all its element's atoms, and its marks are the means around their 10% and 90% points. Its count includes its share of the bonds, so a formally empty shell has one too.", "Energies are from the Fermi level, and states are counted down to −12 eV, or −17 for V 3d and Si 3p. A shell may have gaps between its marks, so its centre is a mean and needn't be a level. Weight in a distant band can pull a mark far out, and the centre too.", "Densities of states are of both spins, and are converged to about 5%, except beside narrow peaks and in dips. Those at the Fermi level are averaged over about 0.1 eV, so beside a steep edge they take in its tail.", "The rest of the states lies in shells that aren't named, such as most elements' outer s, or in no orbital, as between the atoms. Most metals' empty p shells aren't projected on, so their neighbours' counts and shares take in part of that weight.", "The remaining notes are on the crystal's structure and ground state.", "r²SCAN can give a metal moments that are too large, or that the real one lacks, and can choose the wrong order."], "structure": {"cell": {"a": 5.63}, "sites": [["Mn", "8c", 0.25, 0.25, 0.25], ["V", "4a", 0, 0, 0], ["Si", "4b", 0.5, 0.5, 0.5]], "relaxed_in": "r²SCAN", "starting_structure": "a calculated one from the Open Quantum Materials Database"}, "values": {"filled_shells": {"Mn 3d": {"electrons_per_atom": 6.1, "centre_eV": -2.13, "lower_mark_eV": -4.5, "upper_mark_eV": -0.6}, "V 3d": {"electrons_per_atom": 3.9, "centre_eV": -2.68, "lower_mark_eV": -5.2, "upper_mark_eV": -1.5}, "Si 3p": {"electrons_per_atom": 3.1, "centre_eV": -4.65, "lower_mark_eV": -6.4, "upper_mark_eV": -2.3}}, "states_at_the_fermi_level_per_eV_per_atom": 0.44, "mean_states_per_eV_per_atom_in_ranges_from_the_fermi_level": {"−1.5 to 0 eV": 0.8, "−0.3 to 0 eV": 0.5, "0 to 0.3 eV": 0.41, "0 to 1.5 eV": 0.87}, "shares_at_the_fermi_level_percent": {"Mn 3d": 90, "V 3d": 2, "Si 3p": 1, "the rest": 7}, "states_at_the_fermi_level_per_eV_per_atom_of_its_element": {"Mn 3d": 0.8, "V 3d": 0.034, "Si 3p": 0.019}}, "ground_state": {"method": "r²SCAN", "program": "our DFT code", "energy_above_hull_meV_per_atom": 0, "magnetic_order": "ferrimagnetic"}, "notes_on_the_results": {"notes": ["Within 1.5 eV of the Fermi level the density of states, per eV and atom and averaged over about 0.1 eV, is highest (2.35) at the upper end of that range. Within 1.5 eV of the Fermi level it is lowest (0.24) at +0.75 eV."]}, "run_times": {"this_property": ["Our DFT code, r²SCAN single point with density of states (4 atoms, 11×11×11 k-mesh, 20×20×20 k-mesh for the density of states, spin-polarised): 22 s on 4 vCPUs (AMD EPYC)."]}}